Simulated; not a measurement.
{"series": "Defects on P's site in AlP, at a charge of +1, as scatterers of heat", "what_changes": "the guest", "about": "These values are gathered from the members' own records, and the series may have further members that aren't given here. A pair of members is compared in the methods that have both. The methods disagree on it if two put it in opposite orders, each by more than any stated margin, and it's otherwise too close to tell if one is within that margin. Signs are counted likewise. A percentage is null where the mean size is within the margin. Agreement between methods doesn't show that they're right.", "quantities": [{"quantity": "the thermal resistivity that 1e20 defects per cm³ add at 300 K, in m K/kW", "methods_and_checks": ["Each value is from VASP's force constants in that method, our T-matrix for one defect, and phono3py's Boltzmann equation, with our own sum over the three lowest branches. HSE06 and PBEsol take part of their force constants from r²SCAN, so the three aren't independent. Scattering by free carriers is left out, and for dopants that give them the measured added resistivity is typically four times r²SCAN's. For other impurities r²SCAN's is typically off by a factor of 1.6, either way. Both missed our pass mark of 1.5. Defects nearly always lower the conductivity, so the tally of signs says little here."], "members": [{"member": "a vacancy", "note": "It's rough in every method, for a reason that its own record gives.", "r²SCAN": 18.0, "HSE06": 18.7, "PBEsol": 20.9}, {"member": "O", "note": "In r²SCAN the guest has moved 0.5 Å off the site of the P that it replaces, so it isn't a plain substitution.", "r²SCAN": 9.76, "HSE06": 9.98, "PBEsol": 11.4}, {"member": "S", "r²SCAN": 0.72, "HSE06": 0.732, "PBEsol": 0.644}, {"member": "Sn", "note": "It's rough in r²SCAN, for a reason that its own record gives.", "r²SCAN": 24.0}], "agreement": {"all methods": {"on_each_member's_sign": {"agree": 3, "disagree": 0}, "on_each_pair's_order": {"agree": 3, "disagree": 0}}, "HSE06 against r²SCAN": {"on_each_member's_sign": {"agree": 3, "disagree": 0}, "on_each_pair's_order": {"agree": 3, "disagree": 0}, "mean_difference": 0.311, "mean_absolute_difference_as_percent_of_the_mean_size": 3.3, "mean_absolute_difference_in_changes_between_members_as_percent_of_their_mean_size": 4.0}, "PBEsol against r²SCAN": {"on_each_member's_sign": {"agree": 3, "disagree": 0}, "on_each_pair's_order": {"agree": 3, "disagree": 0}, "mean_difference": 1.49, "mean_absolute_difference_as_percent_of_the_mean_size": 16.2, "mean_absolute_difference_in_changes_between_members_as_percent_of_their_mean_size": 17.2}}}, {"quantity": "the fall in the conductivity, as a mean over directions, at 300 K with 1e20 defects per cm³, in per cent", "methods_and_checks": ["Each value is from VASP's force constants in that method, our T-matrix for one defect, and phono3py's Boltzmann equation, with our own sum over the three lowest branches. HSE06 and PBEsol take part of their force constants from r²SCAN, so the three aren't independent. Scattering by free carriers is left out, and for dopants that give them the measured added resistivity is typically four times r²SCAN's. For other impurities r²SCAN's is typically off by a factor of 1.6, either way. Both missed our pass mark of 1.5. Defects nearly always lower the conductivity, so the tally of signs says little here."], "members": [{"member": "a vacancy", "note": "It's rough in every method, for a reason that its own record gives.", "r²SCAN": 65.9, "HSE06": 66.6, "PBEsol": 63.8}, {"member": "O", "note": "In r²SCAN the guest has moved 0.5 Å off the site of the P that it replaces, so it isn't a plain substitution.", "r²SCAN": 51.2, "HSE06": 51.6, "PBEsol": 49.1}, {"member": "S", "r²SCAN": 7.2, "HSE06": 7.3, "PBEsol": 5.2}, {"member": "Sn", "note": "It's rough in r²SCAN, for a reason that its own record gives.", "r²SCAN": 72.0}], "agreement": {"margin": 1.0, "all methods": {"on_each_member's_sign": {"agree": 3, "disagree": 0}, "on_each_pair's_order": {"agree": 3, "disagree": 0}}, "HSE06 against r²SCAN": {"on_each_member's_sign": {"agree": 3, "disagree": 0}, "on_each_pair's_order": {"agree": 3, "disagree": 0}, "mean_difference": 0.4, "mean_absolute_difference_as_percent_of_the_mean_size": 1.0, "mean_absolute_difference_in_changes_between_members_as_percent_of_their_mean_size": 1.0}, "PBEsol against r²SCAN": {"on_each_member's_sign": {"agree": 3, "disagree": 0}, "on_each_pair's_order": {"agree": 3, "disagree": 0}, "mean_difference": -2.07, "mean_absolute_difference_as_percent_of_the_mean_size": 5.0, "mean_absolute_difference_in_changes_between_members_as_percent_of_their_mean_size": 0.2}}}, {"quantity": "the guest's mean stiffness against being moved alone, as a change in per cent from that of the atom that it replaces", "methods_and_checks": ["Each value is from VASP's force constants in that method, our T-matrix for one defect, and phono3py's Boltzmann equation, with our own sum over the three lowest branches. HSE06 and PBEsol take part of their force constants from r²SCAN, so the three aren't independent. Scattering by free carriers is left out, and for dopants that give them the measured added resistivity is typically four times r²SCAN's. For other impurities r²SCAN's is typically off by a factor of 1.6, either way. Both missed our pass mark of 1.5."], "members": [{"member": "O", "note": "In r²SCAN the guest has moved 0.5 Å off the site of the P that it replaces, so it isn't a plain substitution.", "r²SCAN": -25.0, "HSE06": -25.0, "PBEsol": -24.0}, {"member": "S", "r²SCAN": -35.0, "HSE06": -35.0, "PBEsol": -35.0}, {"member": "Sn", "note": "It's rough in r²SCAN, for a reason that its own record gives.", "r²SCAN": -45.0}], "agreement": {"margin": 2.0, "all methods": {"on_each_member's_sign": {"agree": 2, "disagree": 0}, "on_each_pair's_order": {"agree": 1, "disagree": 0}}, "HSE06 against r²SCAN": {"on_each_member's_sign": {"agree": 2, "disagree": 0}, "on_each_pair's_order": {"agree": 1, "disagree": 0}, "mean_difference": 0.0, "mean_absolute_difference_as_percent_of_the_mean_size": 0.0, "mean_absolute_difference_in_changes_between_members_as_percent_of_their_mean_size": 0.0}, "PBEsol against r²SCAN": {"on_each_member's_sign": {"agree": 2, "disagree": 0}, "on_each_pair's_order": {"agree": 1, "disagree": 0}, "mean_difference": 0.5, "mean_absolute_difference_as_percent_of_the_mean_size": 1.7, "mean_absolute_difference_in_changes_between_members_as_percent_of_their_mean_size": 10.0}}}]}